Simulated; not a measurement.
{"series": "on α-cristobalite SiO₂(101) with 4.9 single silanols per nm²: first Zr(MeCp)₂Me(OMe) binds at O–H and loses Me as CH₄; and in this step HY replaces the grafted group's OMe with Y, releasing MeOH", "what_changes": "the molecule HY", "about": "These values are gathered from the members' own records, and the series may have further members that aren't given here. A pair of members is compared in the methods that have both. The methods disagree on it if two put it in opposite orders, each by more than any stated margin, and it's otherwise too close to tell if one is within that margin. Signs are counted likewise. A percentage is null where the mean size is within the margin. Agreement between methods doesn't show that they're right.", "quantities": [{"quantity": "the adsorption energy, in eV", "methods_and_checks": ["Plane-wave PAW DFT on slabs in VASP 6.6.1, with no zero-point terms. A learned potential proposed the structures, r²SCAN+rVV10 converged them, and any other method is a single point on those. This sort of step missed our check against measurements. Against 4 measured apparent activation energies, of silanes with silica's OH and of water with Al–CH₃, with zero-point terms added, r²SCAN+rVV10 was off by 0.27 eV on average (31% of their mean size), and too low in 2. On the same structures the error was 0.26 eV (30%) in HSE06-D3(BJ), 0.28 eV (33%) in rev-vdW-DF2, 0.48 eV (56%) in RPBE. Of 5 differences over 0.3 eV between those cases, r²SCAN+rVV10 had the right sign in 3, and was off by 0.45 eV (55%) on average. One reference was measured in supercritical CO₂, and one is our slope through two measured rates. No barrier of a metal precursor, or on a nitride, was checked. As a rough test of energies, one molecule's ligand exchanges in r²SCAN+rVV10 released this share of a whole cycle's measured heat, which includes the film's condensation: 72% for Al₂O₃. These checks, and any counts of repeated searches, are from calculations in our DFT code, another code. On our DFT code's structures for 81 cases, VASP's barriers and energies differed from that code's by a mean 0.016 eV in r²SCAN+rVV10 (1.4% of their mean size), by 0.009 eV or less in HSE06-D3(BJ) and RPBE (under 1%), and by 0.031 eV in rev-vdW-DF2 (3%). In the 38 quickest of 64 cases that were repeated whole, r²SCAN+rVV10's values differed by a median 0.013 eV (1%). But three of those searches ended with another path or site, and had values up to fourfold, or 1.5 eV, apart. RPBE has no dispersion term, so can put a state that dispersion binds, as it does a large adsorbed molecule, far too high. The methods' agreement is therefore also counted without it. A value “on a cluster” is a hybrid's on the slab, corrected to the named method on a cluster that is cut from it, and so isn't independent of that hybrid's."], "members": [{"member": "H₂O", "r²SCAN+rVV10": -0.52, "HSE06-D3(BJ)": -0.49, "rev-vdW-DF2": -0.5, "RPBE": -0.17, "ωB97M-V on a cluster": -0.46}, {"member": "NH₃", "r²SCAN+rVV10": -0.53, "HSE06-D3(BJ)": -0.52, "rev-vdW-DF2": -0.54, "RPBE": -0.19, "ωB97M-V on a cluster": -0.43}], "agreement": {"margin": 0.03, "all methods but RPBE and ωB97M-V on a cluster": {"on_each_member's_sign": {"agree": 2, "disagree": 0}, "on_each_pair's_order": {"agree": 0, "disagree": 0, "too_close_to_tell": 1}}, "all methods": {"on_each_member's_sign": {"agree": 2, "disagree": 0}, "on_each_pair's_order": {"agree": 0, "disagree": 0, "too_close_to_tell": 1}}, "HSE06-D3(BJ) against r²SCAN+rVV10": {"on_each_member's_sign": {"agree": 2, "disagree": 0}, "on_each_pair's_order": {"agree": 0, "disagree": 0, "too_close_to_tell": 1}, "mean_difference": 0.02, "mean_absolute_difference_as_percent_of_the_mean_size": 3.8, "mean_absolute_difference_in_changes_between_members_as_percent_of_their_mean_size": null}, "rev-vdW-DF2 against r²SCAN+rVV10": {"on_each_member's_sign": {"agree": 2, "disagree": 0}, "on_each_pair's_order": {"agree": 0, "disagree": 0, "too_close_to_tell": 1}, "mean_difference": 0.005, "mean_absolute_difference_as_percent_of_the_mean_size": 2.9, "mean_absolute_difference_in_changes_between_members_as_percent_of_their_mean_size": null}, "RPBE against r²SCAN+rVV10": {"on_each_member's_sign": {"agree": 2, "disagree": 0}, "on_each_pair's_order": {"agree": 0, "disagree": 0, "too_close_to_tell": 1}, "mean_difference": 0.345, "mean_absolute_difference_as_percent_of_the_mean_size": 65.7, "mean_absolute_difference_in_changes_between_members_as_percent_of_their_mean_size": null}, "ωB97M-V on a cluster against r²SCAN+rVV10": {"on_each_member's_sign": {"agree": 2, "disagree": 0}, "on_each_pair's_order": {"agree": 0, "disagree": 0, "too_close_to_tell": 1}, "mean_difference": 0.08, "mean_absolute_difference_as_percent_of_the_mean_size": 15.2, "mean_absolute_difference_in_changes_between_members_as_percent_of_their_mean_size": null}}}, {"quantity": "the reaction energy, in eV", "methods_and_checks": ["Plane-wave PAW DFT on slabs in VASP 6.6.1, with no zero-point terms. A learned potential proposed the structures, r²SCAN+rVV10 converged them, and any other method is a single point on those. This sort of step missed our check against measurements. Against 4 measured apparent activation energies, of silanes with silica's OH and of water with Al–CH₃, with zero-point terms added, r²SCAN+rVV10 was off by 0.27 eV on average (31% of their mean size), and too low in 2. On the same structures the error was 0.26 eV (30%) in HSE06-D3(BJ), 0.28 eV (33%) in rev-vdW-DF2, 0.48 eV (56%) in RPBE. Of 5 differences over 0.3 eV between those cases, r²SCAN+rVV10 had the right sign in 3, and was off by 0.45 eV (55%) on average. One reference was measured in supercritical CO₂, and one is our slope through two measured rates. No barrier of a metal precursor, or on a nitride, was checked. As a rough test of energies, one molecule's ligand exchanges in r²SCAN+rVV10 released this share of a whole cycle's measured heat, which includes the film's condensation: 72% for Al₂O₃. These checks, and any counts of repeated searches, are from calculations in our DFT code, another code. On our DFT code's structures for 81 cases, VASP's barriers and energies differed from that code's by a mean 0.016 eV in r²SCAN+rVV10 (1.4% of their mean size), by 0.009 eV or less in HSE06-D3(BJ) and RPBE (under 1%), and by 0.031 eV in rev-vdW-DF2 (3%). In the 38 quickest of 64 cases that were repeated whole, r²SCAN+rVV10's values differed by a median 0.013 eV (1%). But three of those searches ended with another path or site, and had values up to fourfold, or 1.5 eV, apart. RPBE has no dispersion term, so can put a state that dispersion binds, as it does a large adsorbed molecule, far too high. The methods' agreement is therefore also counted without it. A value “on a cluster” is a hybrid's on the slab, corrected to the named method on a cluster that is cut from it, and so isn't independent of that hybrid's."], "members": [{"member": "H₂O", "r²SCAN+rVV10": -0.05, "HSE06-D3(BJ)": -0.08, "rev-vdW-DF2": -0.05, "RPBE": -0.41}, {"member": "NH₃", "r²SCAN+rVV10": 0.79, "HSE06-D3(BJ)": 0.72, "rev-vdW-DF2": 0.74, "RPBE": 0.53, "ωB97M-V on a cluster": 0.78}], "agreement": {"margin": 0.03, "all methods but RPBE and ωB97M-V on a cluster": {"on_each_member's_sign": {"agree": 2, "disagree": 0}, "on_each_pair's_order": {"agree": 1, "disagree": 0}}, "all methods": {"on_each_member's_sign": {"agree": 2, "disagree": 0}, "on_each_pair's_order": {"agree": 1, "disagree": 0}}, "HSE06-D3(BJ) against r²SCAN+rVV10": {"on_each_member's_sign": {"agree": 2, "disagree": 0}, "on_each_pair's_order": {"agree": 1, "disagree": 0}, "mean_difference": -0.05, "mean_absolute_difference_as_percent_of_the_mean_size": 11.9, "mean_absolute_difference_in_changes_between_members_as_percent_of_their_mean_size": 4.8}, "rev-vdW-DF2 against r²SCAN+rVV10": {"on_each_member's_sign": {"agree": 2, "disagree": 0}, "on_each_pair's_order": {"agree": 1, "disagree": 0}, "mean_difference": -0.025, "mean_absolute_difference_as_percent_of_the_mean_size": 6.0, "mean_absolute_difference_in_changes_between_members_as_percent_of_their_mean_size": 6.0}, "RPBE against r²SCAN+rVV10": {"on_each_member's_sign": {"agree": 2, "disagree": 0}, "on_each_pair's_order": {"agree": 1, "disagree": 0}, "mean_difference": -0.31, "mean_absolute_difference_as_percent_of_the_mean_size": 73.8, "mean_absolute_difference_in_changes_between_members_as_percent_of_their_mean_size": 11.9}}}]}